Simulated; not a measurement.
{"material": "amorphous Hf₅₃Sc₂₇Si₁₁Zr₉ oxide", "family": "amorphous high-κ oxides", "design": {"base": "Hf", "second": "Si", "second_percent": 11, "third": "Zr", "third_percent": 9, "fourth": "Sc", "fourth_percent": 27, "nitrogen": 0}, "nominal_atomic_percent": {"Hf": 18.5, "O": 65.1, "Sc": 9.42, "Si": 3.84, "Zr": 3.14}, "method": "One cell of this glass, which learned potentials quenched from the melt and DFT then relaxed. One cell's values scatter about the glass's. Springs kept the hot anions from pairing. So fast a quench leaves more disorder than a real glass has, and the composition may really crystallise or unmix. VASP then calculated the cells in r²SCAN+rVV10 at one k-point, without spin. A cell counts as relaxed if no force is over 0.15 eV/Å. A learned potential proposes how the ions follow a strain or a field, and directions in which it slides are pinned. That can leave one cell's modulus a fifth too high. The moduli are Voigt's averages, an upper bound. Neighbours are counted within 1.32 times the cation's usual distance to its three nearest anions, and their means are over the cations. The mean bond length averages each kind of bond's median. The formation energy is from the elements' crystals and molecules, whose runs had their own cutoff and k-meshes, with no correction. The electrons' responses are plain r²SCAN's. The spectrum is of independent electrons on a finer mesh, with the empty bands raised by HSE06's shift. Tauc's line is fitted where α is 30,000 to 200,000 per cm, and no gap is given where it ends well below the cells' lowest transitions. The index is at 633 nm, from ε∞ in a finite field, with that spectrum's dispersion.", "check_against_measurements": {"summary": "Against measurements on dense films and bulk glasses of oxides and oxynitrides, this method's mean error, and its root-mean-square error in a change, were: density 1% low and 5% (45 cases); Young's modulus 18% low and 21% (29 cases); index 1% high and 3% (34 cases); dielectric constant κ 3% low and 37% (76 cases); Tauc gap 13% low and 23% (31 cases, and 1 with no value). Over amorphous materials of all sorts, they were 1% high and 2% for 50 bond lengths, and 1% high and 13% for 53 coordination numbers. No formation energy or thermal conductivity was compared.", "properties": {"density": {"bar": "met", "least_change_taken_as_resolved": "12%"}, "Young's modulus": {"bar": "missed, with an error in a change of 21% (23% among films), against a bar of 11% and 64% for predicting no change", "least_change_taken_as_resolved": "26%"}, "refractive index": {"bar": "missed, with an error in a change of 4.1% among films, against a bar of 3.5% and 19% for predicting no change", "least_change_taken_as_resolved": "7%"}, "dielectric constant κ": {"bar": "missed, with an error in a change of 37% (45% among films), against a bar of 15% and 90% for predicting no change", "least_change_taken_as_resolved": "57%"}, "Tauc gap": {"bar": "missed, with an error in a change of 23%, against a bar of 9% and 39% for predicting no change", "least_change_taken_as_resolved": "26%"}, "mean bond length": {"bar": "missed, with an error in a change of 2.7% among films, against a bar of 2% and 22% for predicting no change", "least_change_taken_as_resolved": "4%"}, "mean coordination number": {"bar": "missed, with an error in a change of 13% (15% among films), against a bar of 10% and 69% for predicting no change", "least_change_taken_as_resolved": "17%"}}}, "atoms_in_the_cell": {"Hf": 19, "O": 67, "Sc": 10, "Si": 4, "Zr": 3}, "density_g_per_cm3": 6.894, "youngs_modulus_gpa": 134.719, "mean_coordination": 5.944, "mean_bond_length_angstrom": 2.065, "formation_energy_ev_per_atom": -3.638, "static_dielectric_constant": 16.913, "refractive_index": 2.038, "tauc_gap_ev": 5.428, "bulk_modulus_gpa": 120.879, "shear_modulus_gpa": 51.253, "electronic_dielectric_constant": 4.035, "hse06_gap_between_levels_at_gamma_ev": 5.278, "failures": [], "structure_from_the_learned_potential": {"cubic_cell_side_angstrom": 10.859, "positions_angstrom": {"Hf": [[4.329, 8.078, 9.696], [1.731, 2.253, 3.239], [6.626, 3.069, 2.948], [10.508, 3.39, 7.197], [5.29, 8.833, 5.123], [6.591, 10.657, 1.726], [0.54, 1.435, 10.438], [8.989, 4.512, 9.874], [8.895, 9.704, 6.415], [1.994, 5.512, 1.372], [2.901, 6.558, 7.066], [1.522, 8.696, 1.45], [9.542, 8.725, 3.289], [8.832, 1.09, 4.156], [2.647, 3.399, 9.06], [6.248, 2.293, 10.105], [5.662, 4.759, 7.916], [10.137, 6.697, 7.214], [9.968, 3.143, 1.955]], "O": [[5.071, 7.211, 3.823], [3.952, 5.213, 2.027], [3.841, 8.0, 6.069], [2.102, 0.654, 4.405], [0.763, 2.596, 8.727], [5.447, 9.652, 3.225], [0.668, 6.674, 0.431], [10.313, 5.257, 8.589], [1.974, 4.722, 7.631], [8.28, 2.03, 2.25], [6.084, 3.511, 1.054], [8.267, 10.273, 2.849], [5.941, 4.513, 4.172], [10.752, 9.877, 7.16], [3.16, 9.742, 2.091], [3.531, 2.422, 7.423], [6.998, 6.133, 7.124], [9.702, 1.643, 6.372], [8.169, 10.689, 8.168], [2.359, 5.706, 5.062], [3.171, 1.464, 2.086], [3.123, 7.739, 0.412], [8.077, 7.321, 2.182], [7.623, 0.202, 5.606], [8.837, 3.122, 8.306], [0.971, 7.266, 6.439], [2.577, 1.722, 10.232], [8.358, 4.722, 3.365], [6.755, 8.676, 6.445], [2.763, 4.688, 10.617], [5.809, 1.269, 3.045], [0.523, 1.607, 1.547], [8.001, 1.431, 10.282], [4.368, 5.105, 6.34], [4.718, 3.608, 9.417], [10.28, 8.679, 0.957], [8.692, 7.992, 7.765], [8.877, 6.793, 10.343], [5.602, 9.155, 0.745], [2.311, 7.07, 2.716], [10.824, 7.973, 9.148], [1.613, 10.153, 10.699], [10.2, 0.016, 9.735], [6.992, 4.5, 9.636], [4.569, 10.678, 5.674], [6.668, 3.522, 6.816], [7.917, 9.835, 10.843], [5.556, 6.768, 0.39], [5.435, 0.91, 0.389], [10.1, 3.031, 10.78], [6.389, 8.021, 9.044], [4.37, 6.287, 8.658], [1.08, 2.679, 5.872], [9.654, 5.044, 6.105], [10.479, 2.234, 3.741], [7.744, 2.681, 4.768], [0.674, 8.874, 3.304], [10.045, 10.41, 4.727], [3.25, 3.382, 4.078], [2.135, 0.086, 7.444], [10.267, 6.569, 3.143], [5.915, 1.359, 8.315], [4.089, 10.094, 9.252], [9.241, 4.981, 1.147], [9.282, 8.009, 5.181], [0.977, 4.126, 2.333], [2.592, 8.048, 8.522]], "Sc": [[7.691, 4.588, 5.402], [4.895, 4.917, 0.239], [7.674, 1.726, 7.06], [7.246, 7.868, 0.167], [1.02, 7.051, 4.323], [3.481, 0.255, 0.409], [2.766, 3.639, 5.999], [4.503, 8.009, 2.011], [0.715, 0.583, 5.926], [3.95, 0.313, 3.554]], "Si": [[7.111, 7.659, 7.658], [10.306, 7.535, 10.619], [8.923, 5.938, 2.451], [8.559, 0.001, 9.734]], "Zr": [[1.246, 9.548, 8.659], [4.166, 0.48, 7.567], [4.161, 5.401, 4.049]]}}, "structure_relaxed_by_dft": {"cubic_cell_side_angstrom": 10.847, "positions_angstrom": {"Hf": [[4.324, 8.071, 9.699], [1.728, 2.262, 3.241], [6.622, 3.069, 2.949], [10.504, 3.395, 7.18], [5.289, 8.83, 5.11], [6.577, 10.638, 1.712], [0.536, 1.431, 10.419], [8.982, 4.495, 9.855], [8.878, 9.7, 6.409], [2.003, 5.521, 1.374], [2.895, 6.553, 7.071], [1.522, 8.699, 1.457], [9.532, 8.724, 3.288], [8.821, 1.09, 4.138], [2.634, 3.398, 9.049], [6.239, 2.291, 10.096], [5.644, 4.749, 7.915], [10.126, 6.703, 7.218], [9.976, 3.143, 1.946]], "O": [[5.096, 7.204, 3.82], [3.958, 5.245, 2.031], [3.827, 7.975, 6.03], [2.101, 0.652, 4.402], [0.757, 2.594, 8.714], [5.444, 9.643, 3.214], [0.661, 6.665, 0.438], [10.307, 5.239, 8.579], [1.96, 4.718, 7.616], [8.279, 2.051, 2.251], [6.07, 3.499, 1.058], [8.264, 10.269, 2.821], [5.943, 4.505, 4.186], [10.743, 9.85, 7.142], [3.162, 9.739, 2.089], [3.527, 2.425, 7.424], [6.992, 6.121, 7.131], [9.696, 1.626, 6.354], [8.158, 10.683, 8.151], [2.353, 5.682, 5.056], [3.174, 1.471, 2.089], [3.108, 7.716, 0.42], [8.061, 7.315, 2.172], [7.606, 0.195, 5.581], [8.831, 3.107, 8.285], [0.973, 7.254, 6.435], [2.571, 1.727, 10.223], [8.339, 4.723, 3.364], [6.74, 8.666, 6.439], [2.756, 4.683, 10.607], [5.814, 1.267, 3.036], [0.542, 1.618, 1.538], [7.995, 1.43, 10.284], [4.362, 5.101, 6.333], [4.705, 3.591, 9.414], [10.264, 8.672, 0.955], [8.681, 7.996, 7.768], [8.861, 6.777, 10.319], [5.58, 9.138, 0.73], [2.313, 7.08, 2.722], [10.818, 7.946, 9.13], [1.609, 10.146, 10.693], [10.189, 10.845, 9.72], [6.979, 4.488, 9.626], [4.554, 10.666, 5.671], [6.659, 3.521, 6.811], [7.899, 9.816, 10.823], [5.546, 6.762, 0.39], [5.425, 0.901, 0.386], [10.093, 3.023, 10.763], [6.369, 8.012, 9.034], [4.363, 6.272, 8.66], [1.08, 2.681, 5.848], [9.647, 5.043, 6.105], [10.479, 2.218, 3.725], [7.746, 2.678, 4.775], [0.676, 8.867, 3.308], [10.023, 10.388, 4.718], [3.277, 3.367, 4.075], [2.125, 0.103, 7.453], [10.254, 6.569, 3.139], [5.911, 1.357, 8.306], [4.091, 10.084, 9.248], [9.233, 4.974, 1.142], [9.265, 7.988, 5.182], [0.987, 4.134, 2.342], [2.594, 8.045, 8.511]], "Sc": [[7.687, 4.592, 5.404], [4.885, 4.913, 0.245], [7.662, 1.735, 7.027], [7.232, 7.849, 0.166], [1.022, 7.043, 4.329], [3.469, 0.264, 0.417], [2.769, 3.633, 5.989], [4.499, 7.983, 2.014], [0.711, 0.576, 5.911], [3.95, 0.323, 3.557]], "Si": [[7.104, 7.651, 7.654], [10.29, 7.522, 10.605], [8.911, 5.933, 2.447], [8.545, 10.846, 9.721]], "Zr": [[1.233, 9.543, 8.649], [4.164, 0.48, 7.566], [4.169, 5.401, 4.066]]}}, "run_times": ["melt and quench on the learned potential PET-MAD-S 1.6 (with VASP's single points, to correct its pressure), 6 runs (98 to 103 atoms): 5,560 to 14,173 s each on 4 vCPUs (AMD EPYC).", "r²SCAN+rVV10 relaxation in VASP, 6 runs (98 to 103 atoms): 324 to 879 s each on 16 vCPUs (AMD EPYC, Intel Xeon).", "r²SCAN response to a field in VASP, 4 runs (98 to 103 atoms): 1,963 to 2,971 s each on 16 vCPUs (AMD EPYC).", "r²SCAN+rVV10 force constants in VASP, 4 runs (98 to 103 atoms): 555 to 970 s each on 16 vCPUs (AMD EPYC, Intel Xeon).", "r²SCAN+rVV10 elastic constants in VASP, with no result: 1,786 s on 16 vCPUs (AMD EPYC).", "HSE06 levels in VASP, 4 runs (98 to 103 atoms): 252 to 383 s each on 16 vCPUs (AMD EPYC).", "r²SCAN optical spectrum in VASP, 4 runs (98 to 103 atoms): 527 to 1,018 s each on 16 vCPUs (AMD EPYC, Intel Xeon).", "r²SCAN+rVV10 elastic constants in VASP, 5 runs (98 to 103 atoms): 860 to 3,329 s each on 16 vCPUs (AMD EPYC, Intel Xeon)."]}